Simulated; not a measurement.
{"formula": "Ba2Mg(PO4)2", "space_group": "P2_1/c", "property": "band gap under pressure", "method": {"name": "r²SCAN, from cells of slightly less and more volume with the shape and atoms relaxed, at 0 K", "program": "dft", "known_error": "In our tests of r²SCAN on nine mostly stiff crystals without moments, the gap's dE/d ln V was on average 1.0 eV from the measured one and its dE/dP 7 meV per GPa, though a soft crystal's error per GPa can be many times that."}, "notes": ["The remaining notes are on the crystal's structure and ground state.", "The gap in r²SCAN is typically 20 to 30% too narrow, by our tests."], "caution": "Some of these results are doubtful; see the notes after them.", "structure": {"cell": {"a": 5.317, "b": 8.841, "c": 17.005, "beta": 107.69}, "sites": [["Ba", "4e", 0.0266, 0.1573, 0.2714], ["Ba", "4e", 0.1808, 0.7045, 0.9801], ["Mg", "4e", 0.4075, 0.0138, 0.134], ["P", "4e", 0.1874, 0.087, 0.9222], ["P", "4e", 0.418, 0.1098, 0.6665], ["O", "4e", 0.0997, 0.6369, 0.623], ["O", "4e", 0.2324, 0.0824, 0.0148], ["O", "4e", 0.24, 0.0264, 0.5899], ["O", "4e", 0.2349, 0.5674, 0.3862], ["O", "4e", 0.2921, 0.6103, 0.8341], ["O", "4e", 0.3134, 0.2262, 0.1666], ["O", "4e", 0.3825, 0.1967, 0.9007], ["O", "4e", 0.3971, 0.0295, 0.7451]], "relaxed_in": "r²SCAN", "starting_structure": "a measured one from the Crystallography Open Database"}, "values": {"gap_slope_with_pressure_meV_per_GPa": 60.8, "gap_slope_with_log_volume_eV": -4.56, "least_direct_gap_slope_with_log_volume_eV": -4.62, "hydrostatic_bulk_modulus_GPa": 75.1}, "ground_state": {"method": "r²SCAN", "program": "dft", "energy_above_hull_meV_per_atom": 4, "band_gap_eV": 5.41, "magnetic_order": "none"}, "notes_on_the_results": {"notes": ["With 2% less and more volume (steps of 0.02 in ln V), and the shape and atoms relaxed, the pressure changes by +1.58 and −1.43 GPa, which is a bulk modulus of 75.1 GPa. Each 1% of volume changes a by 0.47%, b by 0.32% and c by 0.26%, and the angles too.", "The r²SCAN gap changes by +93 meV when squeezed and by −90 meV when stretched, so dE/d ln V is −4.56 eV and dE/dP is 60.8 meV per GPa.", "The least direct gap changes by +94 meV when squeezed and by −91 meV when stretched, so its dE/d ln V is −4.62 eV and its dE/dP is 61.5 meV per GPa.", "Its elastic constants didn't settle whether the structure is mechanically stable, and these results are for it with its symmetry kept."]}, "run_times": {"this_property": ["r²SCAN relaxation in a fixed cell, 7 runs (52 atoms, 60 k-points): from 35 s (2 steps) to 90 s (5 steps) on 16 vCPUs (AMD EPYC), summing to 7.8 min.", "r²SCAN single point with band energies, 3 runs (52 atoms, 12 k-points, bands at 25 k-points): 25 to 35 s each on 16 vCPUs (AMD EPYC), summing to 85 s.", "Together these used 2.4 vCPU-hours."]}}